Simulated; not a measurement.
{"formula": "Ba4InO2", "space_group": "Ima2", "property": "orbital make-up of the electronic states", "method": {"name": "r²SCAN+rVV10, with Löwdin's projections of the states", "program": "our DFT code", "known_error": "In our tests on 61 crystals, our DFT code and VASP agreed within 0.05 eV on a centre and 1 point on a share nine times in ten, but another choice of orbitals often changes a share by 10 to 60% of itself, and typically moves a centre by 0.1 eV, or by 0.3 for an early metal's d and 0.7 for a metal's p."}, "notes": ["Our DFT code projects the states on free atoms' orbitals, made orthogonal by Löwdin's method, and our own script averages over energy, so counts and shares are approximate.", "A shell's centre is the mean energy of the middle 80% of its filled states, over all its element's atoms, and its marks are the means around their 10% and 90% points. Its count includes its share of the bonds, so a formally empty shell has one too.", "What a shell has below the lowest energy that is counted, as in the 2s bands of N, O and F, is left out, so its count can be short.", "Energies are from the Fermi level, and states are counted down to −12 eV, or −17 for Ba 5p and In 5s. A shell may have gaps between its marks, so its centre is a mean and needn't be a level. Weight in a distant band can pull a mark far out, and the centre too.", "Densities of states are of both spins, and are converged to about 5%, except beside narrow peaks and in dips. Those at the Fermi level are averaged over about 0.1 eV, so beside a steep edge they take in its tail.", "The rest of the states lies in shells that aren't named, such as most elements' outer s, or in no orbital, as between the atoms. Most metals' empty p shells aren't projected on, so their neighbours' counts and shares take in part of that weight.", "The empty d shell of Ba is projected on for the shares, and not for the counts.", "The d shell of Ba is wide enough to take in part of the neighbours' states, so its weight at the Fermi level can be too high.", "These states are calculated without spin–orbit coupling, which would split Ba 5p and In 5p.", "The remaining notes are on the crystal's structure and ground state.", "r²SCAN+rVV10 can give a metal moments that are too large, or that the real one lacks, and can choose the wrong order."], "caution": "The crystal's structure or ground state is in some doubt; see the notes after the results.", "structure": {"cell": {"a": 7.434, "b": 19.073, "c": 6.18}, "sites": [["Ba", "4a", 0, 0, 0], ["Ba", "4b", 0.25, 0.108, 0.4711], ["Ba", "8c", 0.0125, 0.1967, 0.9692], ["In", "4b", 0.25, 0.6051, 0.9813], ["O", "4b", 0.25, 0.0971, 0.0427], ["O", "4b", 0.25, 0.2289, 0.6819]], "relaxed_in": "r²SCAN+rVV10", "starting_structure": "a calculated one from the Alexandria database"}, "values": {"filled_shells": {"Ba 5p": {"electrons_per_atom": 5.9, "centre_eV": -13.95, "lower_mark_eV": -14.5, "upper_mark_eV": -13.4}, "In 5s": {"electrons_per_atom": 1.7, "centre_eV": -4.72, "lower_mark_eV": -5.0, "upper_mark_eV": -4.1}, "In 5p": {"electrons_per_atom": 3.3, "centre_eV": -0.59, "lower_mark_eV": -1.1, "upper_mark_eV": -0.2}, "O 2p": {"electrons_per_atom": 5.3, "centre_eV": -3.7, "lower_mark_eV": -4.2, "upper_mark_eV": -3.3}}, "states_at_the_fermi_level_per_eV_per_atom": 0.25, "mean_states_per_eV_per_atom_in_ranges_from_the_fermi_level": {"−1.5 to 0 eV": 0.48, "−0.3 to 0 eV": 0.44, "0 to 0.3 eV": 0.33, "0 to 1.5 eV": 0.49}, "shares_at_the_fermi_level_percent": {"In 5p": 47, "Ba 5d": 38, "O 2p": 2, "In 5s": 1, "the rest": 11}, "states_at_the_fermi_level_per_eV_per_atom_of_its_element": {"Ba 5d": 0.17, "In 5s": 0.011, "In 5p": 0.83, "O 2p": 0.022}}, "ground_state": {"method": "r²SCAN+rVV10", "program": "our DFT code", "energy_above_hull_meV_per_atom": 61, "magnetic_order": "antiferromagnetic"}, "notes_on_the_results": {"notes": ["Within 1.5 eV of the Fermi level the density of states, per eV and atom and averaged over about 0.1 eV, is highest (1.01) at +1.05 eV. Unaveraged, it is under 0.002, as in a gap or a very light band, from about −3.02 to −1.47 eV.", "The remaining notes are on the crystal's structure and ground state.", "The crystal's relaxation began in space group Cc with 14 atoms in the primitive cell, and ended within 0.03 Å of the higher symmetry of space group Ima2.", "In its magnetic order, a distortion strains the crystal by up to 0.2%, which is averaged out in the structure that is given."]}, "run_times": {"this_property": ["Our DFT code, r²SCAN+rVV10 single point with density of states, 2 runs (28 atoms, 72 k-points, 385-point k-mesh for the density of states, spin-polarised): 26 to 27 min each on 16 vCPUs (AMD EPYC).", "Of these, the runs added for the analysis of the shells (methods run: r²SCAN+rVV10) used 7.0 vCPU-hours.", "Of these, the runs added for the analysis of the Fermi level (methods run: r²SCAN+rVV10) used 7.1 vCPU-hours.", "A calculation may also rest on runs that weren't added for it."]}}